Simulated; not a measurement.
{"formula": "Hf2ZrPd4Sb4", "space_group": "Pm", "property": "relaxed structure and formation energy", "method": {"name": "r²SCAN", "program": "dft", "known_error": "On compounds other than oxides and halides in our tests, it missed measured formation enthalpies by 0.06 eV per atom and volumes by 1.6% on average. Its competing phases and elements may have used any of our builds. Put on one zero, their energies agreed within 0.13 meV per atom in nine of ten, but about one magnetic run in fifty ended in another state."}, "notes": ["A learned potential took the relaxation's first steps, and DFT finished it. No distortion of lower symmetry was looked for, except any that an order of spins or orbitals brings, so the crystal may be unstable against one.", "The values with spin–orbit coupling rest on a further run, with no atom moved. All the others leave it out.", "The hull is built from a list of measured and predicted phases of these elements, in the same method. Most of those were relaxed by a learned potential and then loosely by DFT, which in a few left the potential's cell as it was.", "In our tests the cohesive energies of 22 transition metals missed by 0.4 eV per atom on average, and a compound carries its elements' errors in proportion.", "The states at the Fermi level are averaged over about 0.1 eV.", "A label such as Hf1 counts that element's sites, in the structure's order.", "Our list of phases has no other structure of this formula, so none was compared."], "structure": {"cell": {"a": 6.895, "b": 4.169, "c": 7.966, "beta": 90.8}, "sites": [["Hf", "1a", 0, 0, 0], ["Hf", "1b", 0.4355, 0.5, 0.4999], ["Zr", "1a", 0.5131, 0, 0.9], ["Pd", "1a", 0.1174, 0, 0.6381], ["Pd", "1a", 0.5822, 0, 0.2684], ["Pd", "1b", 0.3437, 0.5, 0.1403], ["Pd", "1b", 0.8227, 0.5, 0.7724], ["Sb", "1a", 0.1846, 0, 0.3164], ["Sb", "1a", 0.724, 0, 0.5794], ["Sb", "1b", 0.2254, 0.5, 0.8206], ["Sb", "1b", 0.7429, 0.5, 0.1062]], "relaxed_in": "r²SCAN", "before_relaxation": {"source": "a calculated one from the Open Quantum Materials Database", "space_group": "Pm", "cell": {"a": 6.853, "b": 4.181, "c": 8.037, "beta": 90.76}, "sites": [["Hf", "1a", 0, 0, 0], ["Hf", "1b", 0.434, 0.5, 0.5018], ["Zr", "1a", 0.514, 0, 0.8982], ["Pd", "1a", 0.1223, 0, 0.639], ["Pd", "1a", 0.581, 0, 0.269], ["Pd", "1b", 0.3367, 0.5, 0.1434], ["Pd", "1b", 0.8206, 0.5, 0.7711], ["Sb", "1a", 0.1782, 0, 0.3179], ["Sb", "1a", 0.7261, 0, 0.5777], ["Sb", "1b", 0.2257, 0.5, 0.8229], ["Sb", "1b", 0.7411, 0.5, 0.1058]]}}, "values": {"formation_energy_eV_per_atom": -0.683, "energy_above_hull_meV_per_atom": 97, "cohesive_energy_eV_per_atom": 4.77, "band_gap_eV": 0.0, "states_at_fermi_level_per_eV_per_atom": 0.15, "unenhanced_sommerfeld_coefficient_mJ_per_K2_per_mol_of_atoms": 0.36, "density_g_per_cm3": 9.87, "volume_Å3_per_atom": 20.82, "magnetic_order": "none", "formation_energy_with_spin_orbit_eV_per_atom": -0.678, "band_gap_with_spin_orbit_eV": 0.0, "states_at_fermi_level_with_spin_orbit_per_eV_per_atom": 0.15, "dimensions_of_bonding": 3, "is_polar": true, "nearest_neighbours_Å": {"Pd–Sb": 2.61, "Hf–Sb": 2.81, "Hf–Pd": 2.93, "Zr–Sb": 2.94}, "neighbours": {"Hf1": "5 Sb (1 at 2.81, 2 at 2.87 and 2 at 2.98 Å), 6 Pd (3 at 3.01, 2 at 3.34 and 1 at 3.61 Å) and 2 Zr at 3.44 and 3.64 Å", "Hf2": "6 Pd at 2.93 to 3.42 Å and 5 Sb (2 at 2.94, 1 at 2.95 and 2 at 3.07 Å)", "Zr": "5 Sb (2 at 2.94, 1 at 2.96 and 2 at 3.08 Å), 6 Pd at 2.97 to 3.41 Å and 2 Hf at 3.44 and 3.64 Å", "Pd1": "4 Sb (1 at 2.61, 2 at 2.64 and 1 at 2.75 Å), 3 Hf (1 at 3.01 and 2 at 3.23 Å), 2 Pd at 3.11 Å and 1 Zr at 3.41 Å", "Pd2": "4 Sb (1 at 2.65, 2 at 2.70 and 1 at 2.77 Å), 2 Pd at 2.84 Å, 1 Zr at 2.97 Å and 2 Hf at 2.97 Å", "Pd3": "4 Sb (1 at 2.66, 2 at 2.75 and 1 at 2.77 Å), 2 Pd at 2.84 Å, 3 Hf (1 at 2.93 and 2 at 3.34 Å) and 2 Zr at 3.07 Å", "Pd4": "4 Sb (2 at 2.67, 1 at 2.72 and 1 at 2.80 Å), 3 Hf (2 at 3.01 and 1 at 3.42 Å), 2 Pd at 3.11 Å and 2 Zr at 3.16 Å", "Sb1": "4 Pd (1 at 2.61, 2 at 2.75 and 1 at 2.77 Å) and 3 Hf (1 at 2.81 and 2 at 3.07 Å)", "Sb2": "4 Pd (1 at 2.65, 2 at 2.67 and 1 at 2.75 Å), 2 Hf at 2.94 Å and 1 Zr at 2.96 Å", "Sb3": "4 Pd (2 at 2.64, 1 at 2.66 and 1 at 2.80 Å), 2 Zr at 2.94 Å and 3 Hf (1 at 2.95 and 2 at 2.98 Å)", "Sb4": "4 Pd (2 at 2.70, 1 at 2.72 and 1 at 2.77 Å), 2 Hf at 2.87 Å and 2 Zr at 3.08 Å"}, "shortest_distances_of_other_pairs_Å": {"Sb–Sb": 3.83}, "lowest_mixture_of_other_formulas": [{"formula": "Hf3Pd4Sb4", "space_group": "I-42m", "share_of_atoms": 0.667, "formation_energy_eV_per_atom": -0.753, "structure_is_from": "OQMD"}, {"formula": "Zr3Pd4Sb4", "space_group": "I-42m", "share_of_atoms": 0.333, "formation_energy_eV_per_atom": -0.832, "structure_is_from": "OQMD"}], "energy_above_that_mixture_meV_per_atom": 97}, "notes_on_the_results": {"notes": ["The formation energy is relative to hcp Hf, ω-Zr (lower in r²SCAN than its usual form), fcc Pd (ferromagnetic in r²SCAN, unlike the real metal; the moments lower that metal by about 10 meV per Pd atom) and rhombohedral Sb.", "No lower state came from starting with parallel or opposed spins.", "It has no gap, as the valence and conduction bands overlap, by at least 0.33 eV.", "With spin–orbit coupling it has no gap, as the valence and conduction bands overlap by at least 0.31 eV. Without it there is none, as they overlap by at least 0.33 eV. The two overlaps come from different k-points, so a change in them needn't all be the coupling's."]}, "run_times": {"relaxation_and_ground_state": ["The learned potential PET-MAD, first guess at the structure, which DFT may not use (11 atoms): 11 s on 4 vCPUs (AMD EPYC).", "r²SCAN single point, 4 runs (11 atoms): from 22 s (144 k-points, light settings) to 25 s (48 k-points, spin-polarised) on 4 vCPUs (AMD EPYC), summing to 93 s.", "r²SCAN single point, 8 runs: from 13 s (11 atoms, 144 k-points, spin-polarised, light settings) to 56 s (22 atoms, 84 k-points, spin-polarised, light settings) on 16 vCPUs, summing to 3.8 min.", "r²SCAN relaxation (11 atoms, 168 k-points, 7 steps): 29 s on 16 vCPUs (AMD EPYC).", "r²SCAN single point with band energies, 3 runs (11 atoms, 200 k-points): from 16 s (bands at 20 k-points) to 37 s (bands at 288 k-points) on 16 vCPUs, summing to 70 s.", "r²SCAN single point with density of states (11 atoms, 105 k-points, 840-point k-mesh for the density of states): 22 s on 16 vCPUs (AMD EPYC).", "r²SCAN+SOC single point with density of states (11 atoms, 105 k-points, 840-point k-mesh for the density of states): 98 s on 16 vCPUs (AMD EPYC).", "r²SCAN+SOC single point with band energies (11 atoms, 105 k-points, bands at 13 k-points): 38 s on 16 vCPUs (AMD EPYC).", "Together these used 2.3 vCPU-hours."]}}